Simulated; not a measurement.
{"formula": "RbCo2Se2", "space_group": "I4/mmm", "property": "Bader charges", "method": {"name": "r²SCAN, with Bader's analysis of the density", "program": "our DFT code", "known_error": "In our tests on over 100 crystals, our DFT code's and VASP's mean charges of an element differed by 0.01 e in the median, and by about 0.3 e at most, in perchlorates, where our DFT code's match a calculation with all the electrons."}, "notes": ["A Bader charge is not an oxidation state: in a salt it's usually smaller, and in an alloy it also counts how the atoms share the space.", "Our own script averages the atoms' charges, and gives any maximum of the density on a bond between two like atoms of a non-metal or metalloid to those atoms.", "The remaining notes are on the crystal's structure and ground state.", "r²SCAN's large moments can open a gap in a chalcogenide or pnictide of Fe, Co or Ni that is really a metal, as FeSe is, though a real gap may also be over twice as wide.", "r²SCAN can choose the wrong magnetic order, or give one to a crystal that really has none.", "r²SCAN puts the magnetic metals Cr, Fe and Co too low in energy beside many of their compounds, so this crystal's energy above the hull may be too high."], "caution": "The crystal's structure or ground state is in some doubt; see the notes after the results.", "structure": {"cell": {"a": 3.851, "c": 14.806}, "sites": [["Rb", "2a", 0, 0, 0], ["Co", "4d", 0, 0.5, 0.25], ["Se", "4e", 0, 0, 0.3517]], "relaxed_in": "r²SCAN", "starting_structure": "a calculated one from the Materials Project"}, "values": {"mean_charges_e": {"Rb": 0.79, "Co": 0.55, "Se": -0.94}, "mean_basin_volumes_Å3": {"Rb": 25.9, "Co": 12.9, "Se": 29.0}}, "ground_state": {"method": "r²SCAN", "program": "our DFT code", "energy_above_hull_meV_per_atom": 55, "magnetic_order": "antiferromagnetic"}, "notes_on_the_results": {"notes": ["The remaining notes are on the crystal's structure and ground state.", "In its magnetic order, a distortion strains the crystal by up to 0.4% and shifts atoms by up to 0.09 Å, which is averaged out in the structure that is given."]}, "run_times": {"this_property": ["Our DFT code, r²SCAN single point with Bader charges (20 atoms, 288 k-points, spin-polarised): 80 s on 16 vCPUs (AMD EPYC)."]}}